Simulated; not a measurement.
{"formula": "Sr4Ag2Au5", "space_group": "P2/m", "property": "Mössbauer parameters", "of": {"nucleus": "197Au"}, "method": {"name": "r²SCAN", "program": "dft", "known_error": "Those of linear gold(I) were 11 to 38% too small, and those of square-planar gold(III) up to 1.9 mm/s off, most of all where the measured one is near zero."}, "notes": ["Spin–orbit coupling is left out, which can move the gradients at and beside Au. In our tests it moved some heavy elements' by next to nothing, and Bi's in Bi₂Se₃ by over half.", "Where the asymmetry is near 1, the signs and Vzz's axis say little.", "The line was fitted to shifts from −1.47 to +2.45 mm/s, so one outside that range may be further off."], "values": {"sites": {"Au1": {"isomer_shift_mm_per_s": null, "quadrupole_splitting_mm_per_s": -3.1, "Vzz_1e21_V_per_m2": -27.1, "asymmetry": 0.7, "Vzz_axis": "at 23° to its shortest bond (to Au)"}, "Au2": {"isomer_shift_mm_per_s": null, "quadrupole_splitting_mm_per_s": 2.11, "Vzz_1e21_V_per_m2": 19.4, "asymmetry": 0.41, "Vzz_axis": "along b"}, "Au3": {"isomer_shift_mm_per_s": null, "quadrupole_splitting_mm_per_s": 2.96, "Vzz_1e21_V_per_m2": 24.3, "asymmetry": 0.98}}}, "structure": {"cell": {"a": 7.765, "b": 4.181, "c": 8.997, "beta": 92.21}, "sites": [["Sr", "2m", 0.2297, 0, 0.3641], ["Sr", "2m", 0.2671, 0, 0.8679], ["Ag", "2n", 0.4303, 0.5, 0.6321], ["Au", "1b", 0, 0.5, 0], ["Au", "2n", 0.0806, 0.5, 0.6416], ["Au", "2n", 0.3646, 0.5, 0.115]], "relaxed_in": "r²SCAN", "starting_structure": "a calculated one from the Alexandria database"}, "ground_state": {"method": "r²SCAN", "program": "dft", "energy_above_hull_meV_per_atom": 57, "magnetic_order": "none"}, "notes_on_the_results": {"notes": ["The parameters are for atoms at rest. Velocities are for the γ ray of 77.3 keV. The splitting has the sign of eQVzz, for the ground level's tabulated quadrupole moment Q of +547 mb (Stone, IAEA, INDC(NDS)-0833, 2021). A site's number counts its element's sites in the structure's order.", "At Au1 the isomer shift comes out as +4.94 mm/s.", "At Au2 the isomer shift comes out as +6.26 mm/s.", "At Au3 the isomer shift comes out as +5.96 mm/s.", "At Au3 the asymmetry is so near 1 that the quadrupole splitting and Vzz have no sign.", "By Löwdin's projections in the DFT code, Au1's d orbitals hold 9.74 electrons, and dxy + dx²−y² − (dxz + dyz)/2 − dz² is 0.00, with z along the axis of Vzz; Au2's d orbitals hold 9.73 electrons, and dxy + dx²−y² − (dxz + dyz)/2 − dz² is 0.00, with z along the axis of Vzz; Au3's d orbitals hold 9.73 electrons, and dxy + dx²−y² − (dxz + dyz)/2 − dz² is +0.01, with z along the axis of Vzz. These counts move charge from anions to cations, so they compare only between sites with like neighbours, and to about 0.03 electron. A positive imbalance makes Vzz more positive, but uneven p orbitals, which aren't counted, often outweigh it.", "The isomer shift is against a source in Pt, from the density at the nucleus by a straight line that is fitted to the measured shifts of 12 sites. It misses those by nearly a fifth of their range, so the shift isn't given as a value."]}, "run_times": {"this_property": ["r²SCAN single point with electric field gradients (11 atoms, 616 k-points): 86 s on 4 vCPUs (Intel Xeon).", "r²SCAN single point with electric field gradients on a coarser k-mesh as a check (11 atoms, 320 k-points): 1.9 min on 4 vCPUs (Intel Xeon).", "r²SCAN single point (11 atoms, 320 k-points): 23 s on 16 vCPUs (AMD EPYC).", "Together these used 20 vCPU-minutes."]}}